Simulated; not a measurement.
{"formula": "YRh3Si7", "space_group": "R-3c", "property": "plasma frequency and Fermi velocity", "method": {"name": "r²SCAN", "program": "The DFT code and BoltzTraP2 26.3.1", "known_error": "In our tests on 28 metals, its plasma frequencies missed the measured ones by 13% in the median and were mostly too high, most of all in the magnets Fe and FeSn, at 1.7 and 2.6 times the measured."}, "notes": ["BoltzTraP2 interpolated the bands from 189 irreducible k-points. The sums over the Fermi surface are at 300 K, without spin–orbit coupling. The plasma frequency is Drude's, unscreened. All electrons are taken to have one mean free path λ, which isn't calculated. Correlations that make electrons heavier are left out."], "structure": {"cell": {"a": 7.594, "c": 19.873}, "sites": [["Y", "6b", 0, 0, 0], ["Rh", "18e", 0.3203, 0, 0.25], ["Si", "6a", 0, 0, 0.25], ["Si", "36f", 0.0114, 0.2008, 0.1374]], "relaxed_in": "r²SCAN", "starting_structure": "a calculated one from the Alexandria database"}, "values": {"plasma_frequency_eV": 1.57, "rms_fermi_velocity_1e5_m_per_s": 3.37, "resistivity_times_mean_free_path_1e-16_ohm_m2": 72.9, "lowest_plasma_frequency_eV": 0.99, "highest_plasma_frequency_eV": 1.78, "resistivity_times_mean_free_path_along_best_axis_1e-16_ohm_m2": 57.5, "resistivity_times_mean_free_path_along_worst_axis_1e-16_ohm_m2": 156}, "ground_state": {"method": "r²SCAN", "program": "dft", "energy_above_hull_meV_per_atom": 5, "magnetic_order": "none"}, "notes_on_the_results": {"notes": ["The plasma frequency is 1.78 eV in the ab plane and 0.99 along c, with a root mean square of 1.57. On their own k-mesh, these sums have 0.12 states per eV and atom at the Fermi level.", "The resistivity times λ is 57.5 × 10⁻¹⁶ Ω m² in the ab plane and 156 along c, with a harmonic mean of 72.9."]}, "run_times": {"this_property": ["r²SCAN single point with band energies, 5 runs (22 atoms, 162 k-points): from 11 s (bands at 32 k-points) to 26 s (bands at 320 k-points) on 16 vCPUs (AMD EPYC), summing to 1.8 min.", "BoltzTraP2, band interpolation and Boltzmann transport, 3 runs (22 atoms, 6 bands): from 3 s (32 irreducible k-points) to 4 s (189 irreducible k-points) on 4 vCPUs (AMD EPYC), summing to 10 s.", "Together these used 29 vCPU-minutes."]}}